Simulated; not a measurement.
{"formula": "La2Ni3PtGa4", "space_group": "P-4m2", "property": "plasma frequency and Fermi velocity", "method": {"name": "r²SCAN", "program": "The DFT code and BoltzTraP2 26.3.1", "known_error": "In our tests on 28 metals, its plasma frequencies missed the measured ones by 13% in the median and were mostly too high, most of all in the magnets Fe and FeSn, at 1.7 and 2.6 times the measured."}, "notes": ["BoltzTraP2 interpolated the bands from 8846 irreducible k-points. The sums over the Fermi surface are at 300 K, without spin–orbit coupling. The plasma frequency is Drude's, unscreened. All electrons are taken to have one mean free path λ, which isn't calculated. Correlations that make electrons heavier are left out.", "These are the figures of the magnetic order that is given, and can change much with that order."], "caution": "The crystal's structure or ground state is in some doubt; see the notes after the results.", "structure": {"cell": {"a": 4.207, "c": 10.082}, "sites": [["La", "2g", 0, 0.5, 0.2552], ["Ni", "1a", 0, 0, 0], ["Ni", "2g", 0, 0.5, 0.6261], ["Pt", "1b", 0.5, 0.5, 0], ["Ga", "1c", 0.5, 0.5, 0.5], ["Ga", "1d", 0, 0, 0.5], ["Ga", "2g", 0, 0.5, 0.8664]], "relaxed_in": "r²SCAN", "starting_structure": "a calculated one from the Alexandria database"}, "values": {"plasma_frequency_eV": 3.49, "rms_fermi_velocity_1e5_m_per_s": 3.55, "resistivity_times_mean_free_path_1e-16_ohm_m2": 15.4, "lowest_plasma_frequency_eV": 2.67, "highest_plasma_frequency_eV": 3.84, "resistivity_times_mean_free_path_along_best_axis_1e-16_ohm_m2": 12.8, "resistivity_times_mean_free_path_along_worst_axis_1e-16_ohm_m2": 26.7}, "ground_state": {"method": "r²SCAN", "program": "dft", "energy_above_hull_meV_per_atom": 32, "magnetic_order": "antiferromagnetic", "kind_of_order_is_decided_in_this_method": false}, "notes_on_the_results": {"notes": ["The plasma frequency is 3.84 eV in the ab plane and 2.67 along c, with a root mean square of 3.49. On their own k-mesh, these sums have 0.66 states per eV and atom at the Fermi level.", "The resistivity times λ is 12.8 × 10⁻¹⁶ Ω m² in the ab plane and 26.7 along c, with a harmonic mean of 15.4.", "The remaining notes are on the crystal's structure and ground state.", "The magnetic order is undecided, since the lowest states are too close to rank with confidence. DFT often gives a metal weak moments that the real one lacks, so this one's may not be real."]}, "run_times": {"this_property": ["r²SCAN single point with band energies, 47 runs (20 atoms, 288 k-points, spin-polarised): from 58 s (bands at 30 k-points) to 5.4 min (bands at 368 k-points) on 16 vCPUs (AMD EPYC), summing to 2.9 h.", "BoltzTraP2, band interpolation and Boltzmann transport, 6 runs (20 atoms): from 4 s (20 bands, 30 irreducible k-points) to 1.9 min (22 bands, 3,159 irreducible k-points) on 4 vCPUs (AMD EPYC), summing to 2.4 min.", "BoltzTraP2, band interpolation and Boltzmann transport (20 atoms, 22 bands, 8,846 irreducible k-points): 9.3 min on 32 vCPUs (AMD EPYC).", "Together these used 51 vCPU-hours."]}}